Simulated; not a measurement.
{"fragment": "MoO(NH2)Cl3", "formula": "MoH2NOCl3", "face": "β-Mo₂N(001)", "about": "Part of a network of reactions for the thermal atomic layer deposition of Mo2N on itself. The slab was cut from the crystal at rev-vdW-DF2's lattice (a = 4.244, c = 7.987 Å), and is 10.3 Å thick, with its lowest 67% of atoms held and Mo and N outermost. In rev-vdW-DF2 it had the lowest surface energy of 12 endings with the film's own formula, of 8 low-index faces that aren't polar, each in its smallest cell. In rev-vdW-DF2's tests of this slab with Cl, CO and an adatom, a finer k-mesh than the energies' moved an energy of adsorption by up to 0.03 eV (1.3%), a wider cell (where the site was the same) by 0.01 eV (0.4%), and more held layers by 0.01 eV (0.6%), where the percentages are of those energies' mean size. In rev-vdW-DF2 3.5% of the bulk crystal's phonon modes are imaginary, down to 125i cm⁻¹, so it may distort, though this slab didn't. By that functional's static energies this ending would take up more N wherever the film is stable, so a lone fragment here binds to a face that would probably be partly covered. Vibrations are taken on a rigid slab, so by the reduced mass the stretch of a bond to one of its N, other than H's, can be a quarter or more too low. The film is taken to be this form of the crystal, though it may grow in another, or be amorphous.", "method": "Plane-wave PAW DFT. rev-vdW-DF2 made the structures and vibrations, from starts that learned potentials proposed, and r²SCAN+rVV10, optB88-vdW and RPBE are single points on those structures. optB88-vdW is close kin to rev-vdW-DF2, so their agreement shows little, and RPBE has no dispersion, so it binds large fragments too weakly. A star marks what is adsorbed. Each fragment is alone in its cell on a clean face, where a film that grows is crowded and rough. Energies are electronic, with no zero-point energy unless they say so. The slab is Mo72N36, with its lowest 72 atoms held, in a cell of 1.08 nm² by 27.5 Å, with a dipole correction. Its k-mesh is 2×2 shifted for structures and 3×3 shifted for energies, which are extrapolated from a Gaussian smearing of 0.2 eV. Each energy had a search for lower electronic states. rev-vdW-DF2's also tested for a magnet, and the other methods have spin only where it found one. Free molecules and solids were relaxed in rev-vdW-DF2 too, in cells and meshes of their own, and each method has one cutoff for them and the slab. Atoms count as bonded within 1.22 times the sum of their covalent radii plus 0.1 Å, and hollows of different stacking aren't told apart. Wavenumbers are with the slab held still, so by the reduced mass the stretch of a bond to one of its atoms is too low, by up to about half where that atom is much the lighter.", "search": "The learned potential PET-MAD relaxed 112 starts, which were made by docking it at random sites. It then tried 96 changes to the lowest. Another learned potential relaxed 144 more starts. DFT relaxed 2 of the proposed structures.", "known_errors": ["Against 9 binding energies of H, O and small molecules on Ru, Rh and Ir, derived from measurements, the mean absolute error was 0.33 eV (29% of the mean size) in rev-vdW-DF2, 0.49 (43%) in r²SCAN+rVV10, 0.33 (29%) in optB88-vdW and 0.29 (25%) in RPBE. In rev-vdW-DF2, all of them were too strong. RPBE's error is mostly that of NH₃ and two alkanes, which it binds too weakly or not at all. In rev-vdW-DF2, 7 differences between them of over 0.2 eV (0.61 on average) were 25% off, and 100% had the right sign. So rev-vdW-DF2 missed our pass mark (0.2 eV and 25%, with differences under 50% off and 85% right in sign). Trends between faces are barely tested. No measured case had a halogen, a precursor or a large ligand, or was on Mo or a compound.", "In all 26 whole reactions that were checked against tabulated enthalpies (of metal halides, carbonyls and RuO₄), all four methods put the way from the gaseous precursor to the film too far uphill, by a mean 1.6 to 1.9 eV a molecule (47% to 57% of the mean size). Their spread doesn't show this error, and how it's shared among the steps is unknown.", "A random 75 early fragments were searched again, about three times as hard and from another seed. In rev-vdW-DF2 that found a state over 0.1 eV lower (3% of a mean formation energy) in 6 of them, by at most 0.8 eV. The larger ones among them had had about 50 to 65 starts on PET-MAD, where later ones have 112."], "first_starts_that_became_something_else_on_PET-MAD": {"MoO(NH2)Cl2* + Cl*": 51, "MoO(NH2)Cl* + 2 Cl*": 25, "MoOCl3* + NH2*": 3, "MoOCl2* + NH2* + Cl*": 1, "others": 1}, "formation_energy_eV": {"reaction": "Mo(solid) + 3 HCl(g) + NH3(g) + H2O(g) → MoO(NH2)Cl3* + 3 H2(g)", "rev-vdW-DF2": -6.94, "r²SCAN+rVV10": -7.49, "optB88-vdW": -7.29, "RPBE": -4.82, "range": "2.67 eV, 40% of their mean size (0.55 eV without RPBE)", "signs": "agree"}, "in_rev-vdW-DF2": {"bonded": "Mo to 4 Mo; Cl to 1 Mo (×2); N to 1 Mo; O to 1 Mo", "bonds_to_the_slab_Å": {"Mo1–Mo(s)": [2.84, 2.88, 2.88, 3.05], "Cl2–Mo(s)": [2.44], "Cl4–Mo(s)": [2.43], "N5–Mo(s)": [2.1], "O8–Mo(s)": [2.0]}, "own_bonds_Å": {"Mo1–Cl2": 2.48, "Mo1–Cl3": 2.4, "Mo1–Cl4": 2.57, "Mo1–N5": 2.12, "N5–H6": 1.02, "N5–H7": 1.02, "Mo1–O8": 1.82}, "bader_charge_e": -1.4, "bader_charges_e": {"Mo1": 1.54, "Cl2": -0.54, "Cl3": -0.55, "Cl4": -0.57, "N5": -1.16, "H6": 0.38, "H7": 0.38, "O8": -0.9}, "work_function_eV": {"clean": 4.15, "with_it": 5.33}, "d_band_centre_of_the_bonded_atoms_when_clean_eV": -0.3, "largest_move_of_a_slab_atom_Å": 0.13, "wavenumbers_cm-1": "69 70 105 124 138 146 160 187 209 220 268 272 282 324 447 462 531 617 672 759 812 1499 3351 3426", "poses_and_their_eV_above_it_on_the_structures_mesh": [["Mo to 4 Mo; Cl to 1 Mo (×2); N to 1 Mo; O to 1 Mo", 0.0], ["Mo to 4 Mo; Cl to 1 Mo (×2); N to 1 Mo; O to 1 Mo", 0.19]], "structure_Å": "Mo1 0.00 0.00 1.82; Cl2 -1.83 1.62 2.20; Cl3 0.18 -0.04 4.21; Cl4 -1.79 -1.81 2.17; N5 1.37 -1.62 1.93; H6 2.19 -1.33 2.46; H7 0.95 -2.42 2.41; O8 1.31 1.26 1.72; Mo(s) 1.37 1.33 -0.27; Mo(s) -1.57 -1.60 -0.24; Mo(s) 1.34 -1.58 -0.17; Mo(s) -1.55 1.32 -0.21"}, "run_times": ["a search for a fragment's poses with the learned potential PET-MAD (116 atoms): 1,462 s on 16 vCPUs (AMD EPYC).", "relaxations with a learned potential, and not DFT (116 atoms): 23 s on one shared H100.", "rev-vdW-DF2 relaxation of a slab, 3 runs (108 to 116 atoms): 56 to 339 s each on 16 vCPUs (AMD EPYC, Intel Xeon).", "rev-vdW-DF2 single point on a slab, with a search for lower electronic states, 3 runs (108 to 116 atoms): 31 to 1,487 s each on 16 vCPUs (AMD EPYC, Intel Xeon).", "r²SCAN+rVV10 single point on a slab, with a search for lower electronic states, 2 runs (108 to 116 atoms): 227 to 258 s each on 16 vCPUs (AMD EPYC).", "optB88-vdW single point on a slab, with a search for lower electronic states, 2 runs (108 to 116 atoms): 95 to 96 s each on 16 vCPUs (Intel Xeon).", "RPBE single point on a slab, with a search for lower electronic states, 2 runs (108 to 116 atoms): 62 to 122 s each on 16 vCPUs (AMD EPYC, Intel Xeon).", "rev-vdW-DF2 force constants of an adsorbate by finite differences in the DFT code, 2 runs (116 atoms): 510 to 994 s each on 16 vCPUs (AMD EPYC, Intel Xeon)."]}